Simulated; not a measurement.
{"material": "amorphous SiO₂/largely crystalline HfO₂ with an oxide layer of Pm", "family": "dipole layers between amorphous silica and largely crystalline hafnia", "design": {"dopant": "Pm", "codopant": null, "share": 50}, "added_cations_1e14_per_cm2": {"Pm": 7.26}, "method": "Learned potentials made this structure. NEP89 quenched the two films, and PET-MAD relaxed them, and then, with every mass set to 25 u, melted the middle of the stack at 5000 K, held it at 3200 K for 4.5 ps, cooled it to 1400 K in 9 ps and then to 100 K, and relaxed it. r²SCAN in our DFT code at 500 eV (PAW, Γ point, dipole correction) then relaxed it for up to 12 steps, towards 0.12 eV/Å. Atoms tagged 0 stayed where the potentials put them, and those tagged 2 moved as one body. The undoped stacks' and crystalline oxides' values were calculated beforehand in our DFT code, with the same PAW files. A threshold shift is the vacuum step of a blank, which is the same stack with a layer of HfO₂, less this stack's. The learned potential is poor for open 4f shells, so it melted La in place of Pm, and only the DFT relaxation tells the two apart. There Pm is trivalent, with its 4f electrons held in the core, so their levels are left out of the gap.", "check_against_measurements": "This method missed its check: for six elements, differences between mean shifts were 0.32 V off, where 0.25 was allowed and predicting no change gives 0.44. That supports a large change's direction, and not its size. The other quantities are unchecked. No measured shift was compared for Pm.", "limits": "There is no silicon channel, gate metal or fixed charge, and the layer was put at the interface by hand. The potentials have no explicit long-range electrostatics. PET-MAD's energies favour large dipoles more than r²SCAN's do, so it probably exaggerates differences between layers. The slab's free faces can set its gap. The melt's height is fixed by an assumed volume for each oxide, which the added thickness mostly repeats.", "note": "This is one small glass. Its step scatters from glass to glass by 0.6 to 1.2 V, depending on the layer, so only the mean of many is a prediction. A state's shares are as our DFT code divides it among the atoms, and another division would give other shares.", "caution": "Some of these results are doubtful; see the notes after them.", "zero_of_the_shifts": "The blank only adds HfO₂ to HfO₂, which should shift nothing, yet its vacuum step lies 0.26 ± 0.05 V from that of the stack with no layer, for an unknown cause. So the zero of these shifts is unsure by about that much, and those from the blank were mostly more negative than the measured ones.", "threshold_shift_of_all_cells_V": {"mean": -0.532, "standard_error": 0.08, "cells": 127, "mean_from_the_stack_with_no_layer": -0.267}, "r2SCAN": {"vacuum_step_hafnia_less_silica_eV": -1.549, "slab_gap_eV": 4.138, "highest_filled_state_shares": {"O": 0.96, "Si": 0.0, "Hf": 0.04, "Pm": 0.0}, "lowest_empty_state_shares": {"O": 0.51, "Si": 0.01, "Hf": 0.41, "Pm": 0.07}, "threshold_shift_V": 0.523, "largest_force_left_eV_per_angstrom": 0.091, "dopants": {"Pm": {"effective_coordination_number": 5.23, "oxygen_bond_angstrom": 2.344, "share_of_its_oxygens_on_Si": 0.56, "share_of_its_oxygens_on_Hf": 0.62}}, "Si_O_Si_bridges": 39, "oxygens_on_one_Si": 18, "O_O_bonds": 0}, "structure_from_the_learned_potentials": {"cell_angstrom": [10.5, 10.5, 29.0], "elements": "O Si O Si O O O O O O Si O Si O O O O Si O Si O O O Si O O Si O O O O Si Si Si O O Si O Si O O O O O O O Si Si Si O Si O Si Si O Si O O O O Si O Si Si O O O O O O Si O O Hf O O O O O O O Hf O O Hf O O Hf Hf Hf Hf O O O O O Hf O O O O O Hf O Hf Hf Hf O Hf O Hf Hf O O O Hf O Hf Hf O O O O Hf O O O O O O Hf O O Hf O O Hf O O Hf Hf O O O Pm O O O O Pm O O O Pm O Pm Pm Pm O O Pm O O Pm", "tags": "10001100010110110101101110011001111100011100111000100111100001000000010011211212221112221112221121211221212112211211211221221222211222112112221111111111111111111111", "positions_angstrom": [[8.248, 3.688, 12.064], [8.499, 0.38, 6.269], [6.005, 5.307, 7.862], [9.253, 5.872, 6.804], [8.963, 0.085, 16.446], [7.01, 3.674, 9.759], [2.183, 1.842, 8.05], [8.112, 10.235, 7.712], [0.698, 2.908, 6.13], [6.005, 8.979, 9.125], [9.8, 2.844, 6.977], [0.329, 6.465, 10.194], [1.015, 2.009, 9.154], [5.594, 0.103, 7.243], [1.086, 3.343, 10.001], [6.056, 1.826, 12.742], [1.512, 9.627, 7.719], [4.764, 8.459, 10.02], [10.091, 1.973, 8.313], [9.375, 6.875, 9.694], [4.524, 4.326, 9.779], [7.318, 10.379, 5.257], [6.669, 0.962, 9.562], [4.668, 5.43, 10.997], [3.536, 8.048, 13.447], [7.854, 5.862, 5.972], [1.434, 7.113, 5.955], [1.16, 1.805, 12.494], [3.166, 8.582, 9.574], [1.994, 0.681, 5.69], [9.397, 4.352, 7.343], [9.09, 8.843, 11.877], [5.51, 1.296, 14.116], [1.173, 0.451, 11.674], [1.11, 0.677, 10.096], [4.841, 9.305, 11.422], [5.011, 2.874, 6.054], [5.503, 6.865, 5.754], [4.252, 7.87, 5.762], [8.353, 5.814, 10.45], [2.431, 10.04, 12.263], [10.39, 9.932, 12.002], [9.069, 6.907, 8.068], [4.816, 9.271, 5.046], [7.79, 9.633, 12.409], [4.903, 6.883, 10.338], [7.428, 4.648, 11.011], [2.5, 8.381, 8.11], [2.096, 2.129, 6.446], [8.59, 2.023, 6.247], [3.9, 9.436, 12.704], [5.71, 4.23, 5.473], [5.738, 3.947, 8.738], [8.722, 3.279, 13.637], [10.143, 4.073, 13.707], [2.128, 1.506, 18.109], [8.487, 4.66, 17.759], [1.685, 7.072, 7.574], [0.053, 6.23, 5.836], [9.991, 10.393, 5.963], [1.025, 9.971, 6.188], [6.087, 5.13, 11.763], [6.66, 10.376, 8.425], [6.28, 5.552, 6.26], [3.852, 8.416, 7.229], [5.303, 1.534, 5.172], [3.381, 3.003, 6.02], [5.571, 2.79, 7.599], [1.128, 8.597, 5.36], [3.456, 5.364, 12.07], [5.718, 0.02, 5.62], [2.946, 6.941, 5.269], [7.477, 2.142, 18.21], [6.323, 6.055, 16.242], [6.437, 9.214, 22.134], [1.308, 8.584, 18.26], [1.343, 5.008, 20.213], [6.434, 3.967, 22.135], [4.788, 5.396, 15.106], [8.187, 3.641, 23.946], [8.187, 8.892, 23.947], [4.685, 5.081, 22.429], [4.678, 10.057, 20.324], [1.084, 10.331, 20.35], [9.975, 1.064, 19.866], [9.936, 9.215, 22.131], [1.193, 1.198, 23.894], [8.185, 10.33, 22.421], [3.16, 6.051, 14.074], [3.108, 4.143, 19.793], [8.162, 1.985, 16.28], [9.939, 1.24, 21.94], [4.687, 1.198, 23.893], [2.933, 3.968, 22.136], [5.989, 10.144, 18.079], [2.456, 4.285, 14.911], [4.687, 10.328, 22.422], [4.821, 5.163, 20.265], [1.184, 3.638, 23.954], [10.084, 8.167, 15.773], [6.372, 6.243, 18.251], [6.436, 6.491, 21.944], [2.935, 7.744, 23.526], [8.049, 5.015, 20.265], [2.935, 2.492, 23.521], [3.956, 3.738, 16.166], [9.936, 2.494, 23.522], [2.565, 2.301, 16.795], [0.247, 9.678, 16.871], [1.181, 8.892, 23.948], [1.186, 5.079, 22.428], [9.825, 4.832, 19.321], [1.46, 10.277, 15.486], [2.938, 1.245, 21.934], [2.566, 7.123, 15.894], [2.162, 6.751, 17.752], [4.682, 3.639, 23.95], [6.655, 4.169, 18.848], [2.789, 9.43, 19.725], [9.939, 3.964, 22.135], [8.179, 1.202, 23.891], [9.938, 2.929, 19.526], [1.192, 6.451, 23.898], [1.185, 10.331, 22.42], [7.774, 3.655, 14.902], [2.94, 6.494, 21.941], [2.934, 9.219, 22.139], [9.935, 6.49, 21.944], [8.188, 6.45, 23.899], [0.389, 5.854, 17.828], [6.283, 0.94, 19.519], [6.434, 1.241, 21.935], [4.687, 8.888, 23.947], [6.437, 7.742, 23.526], [0.581, 0.92, 18.06], [8.19, 0.199, 20.174], [9.936, 7.747, 23.523], [3.175, 4.883, 17.902], [2.312, 2.377, 19.423], [6.434, 2.493, 23.519], [8.188, 5.08, 22.426], [4.686, 6.448, 23.903], [5.814, 4.068, 16.991], [3.078, 0.168, 18.18], [9.801, 5.314, 15.787], [4.487, 2.221, 14.956], [8.977, 8.341, 10.343], [8.956, 1.693, 13.736], [1.267, 6.276, 13.536], [5.748, 7.514, 19.928], [5.869, 8.016, 15.948], [5.291, 2.692, 19.461], [3.576, 7.711, 19.016], [7.756, 1.255, 11.412], [6.57, 0.729, 15.252], [1.018, 8.46, 13.876], [4.604, 9.816, 16.41], [7.92, 8.867, 14.864], [7.936, 6.512, 15.286], [4.604, 10.381, 13.843], [0.91, 4.805, 11.634], [9.402, 7.795, 13.046], [9.945, 2.805, 16.229], [1.075, 2.18, 14.76]]}, "structure_after_r2SCAN": {"cell_angstrom": [10.5, 10.5, 29.0], "elements": "O Si O Si O O O O O O Si O Si O O O O Si O Si O O O Si O O Si O O O O Si Si Si O O Si O Si O O O O O O O Si Si Si O Si O Si Si O Si O O O O Si O Si Si O O O O O O Si O O Hf O O O O O O O Hf O O Hf O O Hf Hf Hf Hf O O O O O Hf O O O O O Hf O Hf Hf Hf O Hf O Hf Hf O O O Hf O Hf Hf O O O O Hf O O O O O O Hf O O Hf O O Hf O O Hf Hf O O O Pm O O O O Pm O O O Pm O Pm Pm Pm O O Pm O O Pm", "tags": "10001100010110110101101110011001111100011100111000100111100001000000010011211212221112221112221121211221212112211211211221221222211222112112221111111111111111111111", "positions_angstrom": [[8.301, 3.744, 11.968], [8.499, 0.38, 6.269], [6.005, 5.307, 7.862], [9.253, 5.872, 6.804], [9.049, 0.115, 16.246], [7.016, 3.689, 9.748], [2.183, 1.842, 8.05], [8.112, 10.235, 7.712], [0.698, 2.908, 6.13], [6.012, 8.967, 9.09], [9.8, 2.844, 6.977], [0.247, 6.419, 10.246], [1.015, 2.062, 9.143], [5.594, 0.103, 7.243], [1.077, 3.408, 9.963], [6.023, 1.94, 12.6], [1.512, 9.627, 7.719], [4.776, 8.458, 9.987], [10.091, 1.973, 8.313], [9.334, 6.912, 9.698], [4.508, 4.318, 9.75], [7.318, 10.379, 5.257], [6.687, 0.953, 9.566], [4.652, 5.434, 10.947], [3.489, 8.12, 13.334], [7.854, 5.862, 5.972], [1.434, 7.113, 5.955], [1.229, 1.915, 12.455], [3.165, 8.558, 9.574], [1.994, 0.681, 5.69], [9.397, 4.352, 7.343], [9.107, 8.979, 11.798], [5.577, 1.327, 13.972], [1.19, 0.554, 11.655], [1.11, 0.736, 10.079], [4.853, 9.337, 11.366], [5.011, 2.874, 6.054], [5.503, 6.865, 5.754], [4.252, 7.87, 5.762], [8.205, 5.953, 10.429], [2.419, 10.094, 12.187], [10.418, 10.034, 11.991], [9.069, 6.907, 8.068], [4.816, 9.271, 5.046], [7.825, 9.805, 12.32], [4.932, 6.884, 10.308], [7.399, 4.702, 10.979], [2.5, 8.381, 8.11], [2.096, 2.129, 6.446], [8.59, 2.023, 6.247], [3.881, 9.506, 12.617], [5.71, 4.23, 5.473], [5.738, 3.947, 8.738], [8.813, 3.373, 13.525], [10.232, 4.161, 13.597], [2.26, 1.592, 17.862], [8.644, 4.8, 17.582], [1.685, 7.072, 7.574], [0.053, 6.23, 5.836], [9.991, 10.393, 5.963], [1.025, 9.971, 6.188], [6.041, 5.102, 11.756], [6.66, 10.376, 8.425], [6.28, 5.552, 6.26], [3.852, 8.416, 7.229], [5.303, 1.534, 5.172], [3.381, 3.003, 6.02], [5.571, 2.79, 7.599], [1.128, 8.597, 5.36], [3.384, 5.398, 11.954], [5.718, 0.02, 5.62], [2.946, 6.941, 5.269], [7.588, 2.317, 17.976], [6.361, 6.269, 16.049], [6.641, 9.385, 21.892], [1.449, 8.684, 18.066], [1.566, 5.13, 19.97], [6.639, 4.138, 21.894], [4.837, 5.521, 14.922], [8.392, 3.812, 23.704], [8.391, 9.064, 23.705], [4.889, 5.252, 22.187], [4.865, 10.178, 20.078], [1.298, 10.482, 20.116], [10.165, 1.193, 19.631], [10.14, 9.386, 21.889], [1.398, 1.37, 23.652], [8.39, 10.501, 22.179], [3.151, 6.136, 13.959], [3.34, 4.192, 19.573], [8.294, 2.024, 16.062], [10.143, 1.412, 21.698], [4.892, 1.37, 23.651], [3.138, 4.139, 21.894], [6.166, 10.355, 17.838], [2.563, 4.283, 14.685], [4.892, 10.5, 22.18], [5.015, 5.346, 20.023], [1.388, 3.81, 23.712], [10.194, 8.211, 15.583], [6.589, 6.485, 18.05], [6.64, 6.662, 21.702], [3.14, 7.916, 23.284], [8.244, 5.168, 20.056], [3.14, 2.663, 23.279], [4.078, 3.862, 15.987], [10.141, 2.666, 23.28], [2.638, 2.416, 16.553], [0.353, 9.735, 16.641], [1.386, 9.063, 23.706], [1.39, 5.251, 22.186], [10.013, 4.954, 19.109], [1.458, 10.393, 15.201], [3.143, 1.416, 21.692], [2.646, 7.198, 15.75], [2.281, 6.836, 17.598], [4.886, 3.81, 23.708], [6.826, 4.363, 18.634], [2.975, 9.553, 19.48], [10.144, 4.135, 21.893], [8.383, 1.373, 23.649], [10.124, 3.049, 19.294], [1.396, 6.623, 23.656], [1.389, 10.502, 22.179], [7.861, 3.756, 14.778], [3.145, 6.666, 21.7], [3.139, 9.39, 21.897], [10.14, 6.662, 21.702], [8.392, 6.622, 23.657], [0.521, 5.93, 17.572], [6.454, 1.114, 19.282], [6.639, 1.413, 21.693], [4.892, 9.06, 23.705], [6.641, 7.914, 23.284], [0.725, 0.996, 17.81], [8.367, 0.37, 19.939], [10.141, 7.918, 23.281], [3.316, 4.964, 17.704], [2.462, 2.466, 19.173], [6.638, 2.665, 23.277], [8.392, 5.252, 22.184], [4.891, 6.619, 23.661], [5.898, 4.306, 16.848], [3.241, 0.269, 17.899], [9.827, 5.426, 15.636], [4.71, 2.235, 14.984], [9.028, 8.428, 10.282], [9.008, 1.783, 13.634], [1.249, 6.348, 13.481], [5.835, 7.607, 19.728], [5.956, 8.21, 15.7], [5.4, 2.871, 19.269], [3.751, 7.823, 18.803], [7.725, 1.383, 11.381], [6.688, 0.663, 14.999], [1.026, 8.531, 13.699], [4.79, 10.017, 16.208], [8.035, 8.954, 14.723], [8.009, 6.627, 15.142], [4.569, 10.486, 13.736], [0.982, 4.844, 11.61], [9.399, 7.934, 12.973], [10.026, 2.897, 16.071], [1.167, 2.314, 14.662]]}, "notes_on_the_results": {"known_limit": "Where our DFT code holds a lanthanide's 4f shell in the core, it uses pslibrary's PAW files with an added f projector. That projector was set by agreement with VASP, so a repeat in VASP isn't wholly independent. "}, "run_times": ["melt and quench of 2 cells with the learned potential PET-MAD, 64 runs (164 atoms): 2,072 to 5,028 s each on 4 vCPUs (AMD EPYC, Intel Xeon).", "r²SCAN relaxation in our DFT code, 128 runs (164 atoms): 156 to 1,005 s each on 16 vCPUs (AMD EPYC, Intel Xeon).", "HSE06 single point in our DFT code, 4 runs (164 atoms): 430 to 716 s each on 16 vCPUs (AMD EPYC, Intel Xeon)."]}